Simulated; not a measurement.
{"formula": "NiPd2Cu3", "space_group": "P-1", "property": "plasma frequency and Fermi velocity", "method": {"name": "r²SCAN", "program": "The DFT code and BoltzTraP2 26.3.1", "known_error": "In our tests on 28 metals, its plasma frequencies missed the measured ones by 13% in the median and were mostly too high, most of all in the magnets Fe and FeSn, at 1.7 and 2.6 times the measured."}, "notes": ["These are the figures of the magnetic order that is given, and can change much with that order.", "The remaining notes are on the crystal's structure and ground state.", "r²SCAN can give a metal moments that are too large, or that the real one lacks, and can choose the wrong order."], "caution": "Some of these results are doubtful; see the notes after them.", "structure": {"cell": {"a": 4.448, "b": 4.54, "c": 7.758, "alpha": 91.46, "beta": 103.33, "gamma": 97.55}, "sites": [["Ni", "2i", 0.2509, 0.1274, 0.2897], ["Pd", "2i", 0.2494, 0.121, 0.6246], ["Pd", "2i", 0.2508, 0.6234, 0.1271], ["Cu", "2i", 0.2486, 0.1168, 0.961], ["Cu", "2i", 0.2492, 0.6325, 0.7898], ["Cu", "2i", 0.2514, 0.6156, 0.4607]], "relaxed_in": "r²SCAN", "starting_structure": "a calculated one from the Alexandria database"}, "values": {"plasma_frequency_eV": null, "rms_fermi_velocity_1e5_m_per_s": null, "resistivity_times_mean_free_path_1e-16_ohm_m2": null}, "ground_state": {"method": "r²SCAN", "program": "dft", "energy_above_hull_meV_per_atom": 68, "magnetic_order": "antiferromagnetic", "kind_of_order_is_decided_in_this_method": false}, "notes_on_the_results": {"notes": ["The sums over the Fermi surface are at 300 K, without spin–orbit coupling. The plasma frequency is Drude's, unscreened. All electrons are taken to have one mean free path λ, which isn't calculated. Correlations that make electrons heavier are left out. The figures below failed a check, so they are only a guide, and aren't given as values.", "The plasma frequency is 3.25 eV at 22° from [110], 2.97 at 13° from c and 2.70 at 18° from [1−10], with a root mean square of 2.98. The root-mean-square velocity is 2.70 × 10⁵ m/s. On their own k-mesh, these sums have 0.59 states per eV and atom at the Fermi level.", "The resistivity times λ is 15.9 × 10⁻¹⁶ Ω m² at 24° from [110], 17.4 at 7° from [01−1] and 20.0 at 12° from [1−10], with a harmonic mean of 17.6.", "These figures aren't quite converged: between the two densest k-meshes that were used, the lowest, the middle and the highest plasma frequency differ by 0.10, 0.18 and 0.22 eV, and their root mean square by 6%.", "These figures fail our check of the slopes at some points, where the interpolated ones are about 7% too shallow.", "The remaining notes are on the crystal's structure and ground state.", "The magnetic order is undecided, since the lowest states are too close to rank with confidence."]}, "run_times": {"this_property": ["r²SCAN single point with band energies, 80 runs (24 atoms, 336 k-points, spin-polarised): from 2.3 min (bands at 176 k-points) to 17 min (bands at 177 k-points) on 16 vCPUs, summing to 7.7 h.", "BoltzTraP2, band interpolation and Boltzmann transport, 4 runs (24 atoms): from 5 s (32 bands, 132 irreducible k-points) to 67 s (34 bands, 2,882 irreducible k-points) on 4 vCPUs (AMD EPYC), summing to 98 s.", "BoltzTraP2, band interpolation and Boltzmann transport (24 atoms, 34 bands, 7,940 irreducible k-points): 2.9 min on 32 vCPUs (Intel Xeon).", "Together these used 126 vCPU-hours."]}}